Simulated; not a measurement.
{"formula": "K2Pd(OH)6", "space_group": "R-3", "property": "band gap under pressure", "method": {"name": "r²SCAN, from cells of slightly less and more volume with the shape and atoms relaxed, at 0 K", "program": "dft", "known_error": "In our tests of r²SCAN on nine mostly stiff crystals without moments, the gap's dE/d ln V was on average 1.0 eV from the measured one and its dE/dP 7 meV per GPa, though a soft crystal's error per GPa can be many times that."}, "notes": ["The remaining notes are on the crystal's structure and ground state.", "In our tests on compounds of Rh, Ir, Pd, Pt or Au with oxygen or a halogen, the gap in r²SCAN was typically 30 to 50% narrower than HSE06's, which may itself be too wide."], "caution": "Some of these results are doubtful; see the notes after them.", "structure": {"cell": {"a": 6.396, "c": 12.611}, "sites": [["K", "6c", 0, 0, 0.2872], ["Pd", "3a", 0, 0, 0], ["O", "18f", 0.0459, 0.4623, 0.7583], ["H", "18f", 0.0194, 0.5763, 0.7995]], "relaxed_in": "r²SCAN", "starting_structure": "a calculated one, made by putting other elements into a structure from the Materials Project or the Crystallography Open Database and relaxing it with the learned potential PET-OMat"}, "values": {"gap_slope_with_pressure_meV_per_GPa": -11.0, "gap_slope_with_log_volume_eV": 0.42, "least_direct_gap_slope_with_log_volume_eV": 0.42, "hydrostatic_bulk_modulus_GPa": 38.4}, "ground_state": {"method": "r²SCAN", "program": "dft", "energy_above_hull_meV_per_atom": 0, "band_gap_eV": 2.3, "magnetic_order": "none"}, "notes_on_the_results": {"notes": ["With 2% less and more volume (steps of 0.02 in ln V), and the shape and atoms relaxed, the pressure changes by +0.82 and −0.72 GPa, which is a bulk modulus of 38.4 GPa. Each 1% of volume changes a by 0.38% and c by 0.24%.", "The r²SCAN gap changes by −8 meV when squeezed and by +9 meV when stretched, so dE/d ln V is 0.42 eV and dE/dP is −11.0 meV per GPa.", "The gap stays direct, so the least direct gap has nearly the same slope.", "A slope of under 1 eV in the volume is within the method's error, so even its sign is unsure."]}, "run_times": {"this_property": ["r²SCAN relaxation in a fixed cell, 7 runs (15 atoms, 7×7×7 k-mesh): from 7 s (3 steps) to 15 s (2 steps) on 16 vCPUs (Intel Xeon), summing to 64 s.", "r²SCAN single point with band energies, 3 runs (15 atoms, 4×4×4 k-mesh): from 10 s (bands at 48 k-points) to 13 s (bands at 45 k-points) on 4 vCPUs (Intel Xeon), summing to 33 s.", "Together these used 19 vCPU-minutes."]}}